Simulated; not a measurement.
{"formula": "CaMg(SO4)2", "space_group": "P-3m1", "property": "dielectric response", "method": {"name": "r²SCAN perturbation theory, at 0 K", "program": "dft", "known_error": "In our tests against measurements, in r²SCAN, electronic permittivities of main-group and closed-shell compounds were typically 4% too high (65 crystals)."}, "notes": ["The indices and the reflectance, at normal incidence, hold well below the gap and above the vibrations, and the polarisability is by Clausius and Mossotti's relation. A single permittivity is a mean over directions, and the single index and the reflectance follow from the mean electronic permittivity. The principal indices are listed lowest first, and the birefringence is their spread.", "Tensors have x along a and y in the plane of a and b, and a Born tensor is that of the atom at its site's listed position, with a row for each direction of the field. An element's sites are numbered in the structure's order.", "The listed frequencies are harmonic, at Γ and transverse, with each degenerate set given once, and a negative one is imaginary. Stability away from Γ wasn't calculated.", "The remaining notes are on the crystal's structure and ground state.", "The gap in r²SCAN is typically 20 to 30% too narrow, by our tests."], "caution": "Some of these results are doubtful; see the notes after them.", "values": {"static_permittivity": null, "electronic_permittivity": 2.49, "ionic_permittivity": null, "refractive_index": 1.58, "principal_refractive_indices": [1.553, 1.588, 1.588], "birefringence": 0.035, "reflectance_below_the_gap": 0.05, "electronic_polarisability_Å3_per_formula_unit": 11.7, "static_permittivity_tensor": null, "electronic_permittivity_tensor": [[2.52, 0, 0], [0, 2.52, 0], [0, 0, 2.41]], "born_charges_e": [{"site": "Ca", "mean": 2.47, "tensor": [[2.63, 0, 0], [0, 2.63, 0], [0, 0, 2.15]]}, {"site": "Mg", "mean": 2.5, "tensor": [[2.39, 0, 0], [0, 2.39, 0], [0, 0, 2.72]]}, {"site": "S", "mean": 3.53, "tensor": [[3.75, 0, 0], [0, 3.75, 0], [0, 0, 3.08]]}, {"site": "O1", "mean": -1.3, "tensor": [[-1.12, 0, 0], [0, -1.12, 0], [0, 0, -1.67]]}, {"site": "O2", "mean": -1.57, "tensor": [[-2.11, 0.69, 0.37], [0.69, -1.32, -0.22], [0.34, -0.2, -1.28]]}], "infrared_active_frequencies_cm-1": [-66, 177, 234, 281, 411, 443, 610, 628, 1057, 1131, 1175], "permittivity_that_each_adds": null, "other_optical_frequencies_cm-1": [41, 95, 111, 193, 211, 453, 623, 636, 1055, 1115, 1215], "highest_polar_longitudinal_frequency_cm-1": 1251}, "structure": {"cell": {"a": 5.087, "c": 6.614}, "sites": [["Ca", "1a", 0, 0, 0], ["Mg", "1b", 0, 0, 0.5], ["S", "2d", "1/3", "2/3", 0.2237], ["O", "2d", "1/3", "2/3", 0.0021], ["O", "6i", 0.1749, 0.8251, 0.2967]], "relaxed_in": "r²SCAN", "starting_structure": "a calculated one from the Alexandria database"}, "ground_state": {"method": "r²SCAN", "program": "dft", "energy_above_hull_meV_per_atom": 35, "magnetic_order": "none"}, "notes_on_the_results": {"notes": ["The static permittivity is too unsure to count as a result. A vibration at Γ is imaginary, at 66i cm⁻¹, so in r²SCAN the crystal would distort, unless zero-point motion or heat holds it. The ions' response holds only at a minimum. Moving the atoms along the vibration at 66i cm⁻¹ would lower the space group to Cm or C2, or further, depending on how its components are combined. From the electrons and the real vibrations alone, the static permittivity would be 6.61 in the plane of a and b and 4.98 along c, with a mean of 6.07. That leaves out a polar vibration that came out imaginary or at zero, so a real crystal's value may be far higher for a field along that vibration's dipole.", "The lowest optical vibration's kinetic energy is 51% Ca and 44% O, and the highest one's 56% O and 44% S.", "By site, the lowest vibration's kinetic energy is 51% Ca, 29% O1 and 15% O2.", "The structure's symmetry forbids piezoelectricity."]}, "run_times": {"this_property": ["r²SCAN DFPT Γ-point phonons, permittivity and Born charges with their ground state (12 atoms, 72 k-points, further k-points of its own for the field's response): 15 s on 16 vCPUs (AMD EPYC)."]}}